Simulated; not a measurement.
{"formula": "TiMn3Co4", "space_group": "Im-3m", "property": "plasma frequency and Fermi velocity", "method": {"name": "r²SCAN", "program": "The DFT code and BoltzTraP2 26.3.1", "known_error": "In our tests on 28 metals, its plasma frequencies missed the measured ones by 13% in the median and were mostly too high, most of all in the magnets Fe and FeSn, at 1.7 and 2.6 times the measured."}, "notes": ["BoltzTraP2 interpolated the bands from 220 irreducible k-points. The sums over the Fermi surface are at 300 K, without spin–orbit coupling. The plasma frequency is Drude's, unscreened. All electrons are taken to have one mean free path λ, which isn't calculated. Correlations that make electrons heavier are left out.", "These are the figures of the magnetic order that is given, and can change much with that order.", "The remaining notes are on the crystal's structure and ground state.", "r²SCAN puts the magnetic metals Cr, Fe and Co too low in energy beside many of their compounds, so one that has been made can seem unstable, most of all where that element is among its competing phases.", "r²SCAN can give a metal moments that are too large, or that the real one lacks, and can choose the wrong order.", "r²SCAN's large moments on Mn made several metals' volumes over 5% too large in our tests."], "values": {"plasma_frequency_eV": 4.18, "rms_fermi_velocity_1e5_m_per_s": 4.05, "resistivity_times_mean_free_path_1e-16_ohm_m2": 12.5, "spin_polarisation_of_current_percent": 78}, "structure": {"cell": {"a": 5.766}, "sites": [["Ti", "2a", 0, 0, 0], ["Mn", "6b", 0, 0.5, 0.5], ["Co", "8c", 0.25, 0.25, 0.25]], "relaxed_in": "r²SCAN", "starting_structure": "a calculated one from the Alexandria database"}, "ground_state": {"method": "r²SCAN", "program": "dft", "energy_above_hull_meV_per_atom": 6, "magnetic_order": "ferrimagnetic"}, "notes_on_the_results": {"notes": ["The mean plasma frequency is 3.94 eV for the majority spin and 1.39 eV for the minority spin, which add in squares. In these sums the two spins have 0.44 and 0.05 states per eV and atom, with root-mean-square velocities of 4.05 and 4.13 × 10⁵ m/s. With one relaxation time, the current's spin polarisation is 78%, in favour of the majority spin."]}, "run_times": {"this_property": ["r²SCAN single point with band energies, 2 runs (8 atoms, 10×10×10 k-mesh, spin-polarised): 22 s (bands at 47 k-points) and 28 s (bands at 84 k-points) on 4 vCPUs (AMD EPYC).", "r²SCAN single point with band energies, 3 runs (8 atoms, 10×10×10 k-mesh, spin-polarised): from 14 s (bands at 220 k-points) to 20 s (bands at 320 k-points) on 16 vCPUs (AMD EPYC), summing to 53 s.", "BoltzTraP2, band interpolation and Boltzmann transport, 3 runs (8 atoms, 18 bands): from 13 s (84 irreducible k-points) to 14 s (47 irreducible k-points) on 4 vCPUs (AMD EPYC), summing to 40 s.", "Together these used 20 vCPU-minutes."]}}